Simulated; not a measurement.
{"formula": "BaV6O11", "space_group": "P6_3/mmc", "property": "the elastic constants, and the bulk, shear and Young's moduli", "method": {"name": "small strains, starting from the crystal as relaxed in rVV10", "program": "VASP 6.6.1", "run_in": "rVV10", "as_run": ["VASP strained the relaxed crystal, in rVV10."], "in_general": "The cell is strained slightly along each independent direction, its atoms are relaxed, and the elastic constants are read from the stresses, in the ground state's own method and magnetic order. The moduli are Hill's means for a dense polycrystal at 0 K. They say how a perfect crystal gives at first, and nothing of when it yields or breaks. Our DFT code, VASP or ABINIT gives the forces and stresses, and our own scripts fit the constants to them. Outside our DFT code they also relax the atoms, and they correct VASP's stress for its cutoff.", "caveats": ["The ground state's runs didn't search the filling of the open d or f shell, so a state of lower energy, perhaps with a gap, may have been missed."]}, "notes": ["VASP strained the relaxed crystal, in rVV10."], "structure": {"cell": {"a": 5.865, "c": 13.329}, "sites": [["Ba", "2c", "1/3", "2/3", 0.25], ["V", "2d", "1/3", "2/3", 0.75], ["V", "4e", 0, 0, 0.1464], ["V", "6g", 0.5, 0, 0], ["O", "4f", "1/3", "2/3", 0.5874], ["O", "6h", 0.8489, 0.6978, 0.25], ["O", "12k", 0.1701, 0.3402, 0.0795]], "relaxed_in": "rVV10", "starting_structure": "a calculated one from the Materials Project"}, "values": {"bulk_modulus_in_GPa": null, "shear_modulus_in_GPa": null, "Young's_modulus_in_GPa": null}, "notes_on_the_results": {"notes": ["Stiffness: no result. A strained cell's calculation didn't finish."]}, "run_times": {"this_calculation": ["The learned potential PET-OMat, finite-difference Hessian to precondition DFT's relaxation, 3 runs (36 atoms): 14 to 19 s each on 4 vCPUs (AMD EPYC), summing to 47 s.", "VASP, rVV10 relaxation in a fixed cell for the elastic constants, 2 runs (36 atoms, 400 k-points, spin-polarised, 5 steps): 85 min to 2.1 h each on 32 vCPUs.", "VASP, rVV10 relaxation in a fixed cell for the elastic constants, unfinished (36 atoms, 400 k-points, spin-polarised): 13 h on 32 vCPUs (Intel Xeon).", "Together these used 514 vCPU-hours."]}}